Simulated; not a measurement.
{"subject": "Segregation of As in place of Si to the coincidence interface of Si-terminated CoSi2(111) with Ta-terminated WC-type TaN(0001)", "series": ["Guests in place of Si at the coincidence interface of Si-terminated CoSi2(111) with Ta-terminated WC-type TaN(0001), in which the guest changes", "As in place of Si at the interfaces of CoSi2 (fluorite), in which the other material or the faces that meet changes"], "method": "Plane-wave PAW r²SCAN, at a cutoff of 510 eV, with no spin–orbit coupling, zero-point energy or entropy. The periodic cell has 189 sites and one guest for every 0.86 nm² of the interface, 9.9 Å from its images. Its size is fixed, and its second interface, whose atoms are held, is 15.5 Å away across the CoSi2. The learned potential PET-MAD proposed forms at the interface from 78 starts. r²SCAN relaxed 7 of those forms, mostly the likeliest to be lowest. The perfect crystal, in a cell of 96 sites, was searched likewise. Throughout, the perfect crystal included, the guest replaces one Si atom. It may prefer another sort of site, which isn't compared here. A guest beside a vacancy wasn't tried, and a large one may lie lower there. Nor was it tried on the sites of the TaN or inside that, where it may lie lower. Relaxations ran to 0.015 eV/Å, looser than the program's default, on 4 k-points with a Gaussian smearing of 0.25 eV. Each energy is a single point on 24 k-points, at a smearing of 0.15 eV, with a search for lower electronic states, extrapolated to no smearing. In those the program solves a few k-points and interpolates to the rest, which isn't its default, and the search's trials take a coarser mesh. The other cells' meshes are about as dense. The other methods are such single points on r²SCAN's lowest structures, scaled to their own volume of CoSi2: PBEsol (480 eV, lengths × 0.9993) and RPBE (480 eV, lengths × 1.0144). Neighbours are an element's atoms up to 1.25 times as far as its nearest. A segregation energy is a form's energy less that of the guest's lowest form in the perfect crystal, so a negative one means that the interface binds it. Whether the guest would dissolve or precipitate isn't tested.", "known_errors": "In our tests on 6 cases at interfaces, twice the area moved the lowest segregation energy by 0.04 eV on average (8% of the mean size, and at most 0.11 eV), and the change in the work of separation by 0.07 eV on average (8% of the mean size, and at most 0.18 eV). Harder searches on other potentials found a form over 0.05 eV lower, in the bulk or at the interface, in none of 20 random cases, and on the faces in 4 of 20. None of those tests had a compound wire or SiO2. ", "lab_check": "Too few measurements could be compared to pass or fail our segregation energies at interfaces. Against the only one, a loosely measured enthalpy at Al's interface with Al₂O₃, r²SCAN bound the guest too weakly, by 57% of the measured size.", "clean_interface": {"method": "r²SCAN", "surface_cells_of_wire_and_partner": [7, 12], "angle_between_their_shortest_lattice_vectors_deg": 10.9, "wire_strain_percent": 0, "partner_principal_strains_percent": [-2.2, -2.2], "wire_thickness_A": 15.5, "partner_thickness_A": 11.0, "wire_atoms_in_a_full_layer": 21, "wire_atoms_added_at_the_interface": 0, "wires_outer_layers": [{"atoms": 21, "spacing_from_the_partners_first_layer_A": 2.78}], "pairs_across_the_interface": {"Co-N": {"shortest_A": 3.96}, "Co-Ta": {"shortest_A": 2.75, "within_3.55_A": {"pairs_per_nm2": 21.0, "mean_A": 3.06}}, "Si-N": {"shortest_A": 3.57}, "Si-Ta": {"shortest_A": 2.42, "within_3.37_A": {"pairs_per_nm2": 25.7, "mean_A": 2.79}}}, "a_layer_of_the_wire": "It has 3 planes, over which its values are means. The outermost plane is 2.15 Å from the partner's first layer.", "work_of_separation_J_m2": 3.88, "work_of_parting_one_layer_within_the_wire_J_m2": 2.96, "found_by": "learned potentials' searches over translations and the number of the wire's formula units, with the lowest forms relaxed in r²SCAN. The orientation and termination were chosen, and the interface was kept sharp."}, "in_the_perfect_crystal": [{"form": "in place of Si", "r²SCAN": {"site_without_the_guest": {"neighbours": "4 Co at a mean 2.30 Å and 6 Si at a mean 2.66 Å", "Voronoi_volume_A3": 13.5}, "guest_to_neighbours_A": {"Co": [2.3, 2.3, 2.3, 2.31], "Si": [2.71, 2.71, 2.72, 2.72, 2.72, 2.72]}, "guest_Voronoi_volume_A3": 14.0, "largest_move_of_the_host_A": 0.06, "guest_Bader_charge_e": -0.2}}], "at_the_interface": [{"form": "in place of Si, 1.0 Å from the plane (the roomiest site)", "such_places_per_nm2": 1.17, "r²SCAN": {"site_without_the_guest": {"neighbours": "3 Co at a mean 2.28 Å, 3 Si at a mean 2.64 Å and 3 Ta at a mean 2.70 Å", "Voronoi_volume_A3": 14.0}, "guest_to_neighbours_A": {"Co": [2.26, 2.3, 2.35], "Ta": [2.54, 2.72, 2.72], "Si": [2.69, 2.8, 2.82]}, "guest_Voronoi_volume_A3": 14.5, "largest_move_of_the_host_A": 0.1, "guest_Bader_charge_e": -0.67, "segregation_energy_eV": -0.41}}, {"form": "in place of Si, 1.0 Å from the plane", "such_places_per_nm2": 1.17, "r²SCAN": {"site_without_the_guest": {"neighbours": "3 Co at a mean 2.28 Å, 3 Ta at a mean 2.74 Å and 3 Si at a mean 2.61 Å", "Voronoi_volume_A3": 13.8}, "guest_to_neighbours_A": {"Co": [2.24, 2.29, 2.38], "Ta": [2.51, 2.68, 2.89], "Si": [2.67, 2.71, 2.84]}, "guest_Voronoi_volume_A3": 14.4, "largest_move_of_the_host_A": 0.19, "guest_Bader_charge_e": -0.66, "segregation_energy_eV": -0.3}}, {"form": "in place of Si, 1.0 Å from the plane", "such_places_per_nm2": 1.17, "r²SCAN": {"site_without_the_guest": {"neighbours": "3 Co at a mean 2.28 Å, 3 Si at a mean 2.62 Å and 3 Ta at a mean 2.72 Å", "Voronoi_volume_A3": 13.7}, "guest_to_neighbours_A": {"Co": [2.24, 2.29, 2.41], "Ta": [2.47, 2.8, 2.83], "Si": [2.55, 2.77, 2.85]}, "guest_Voronoi_volume_A3": 14.3, "largest_move_of_the_host_A": 0.11, "guest_Bader_charge_e": -0.67, "segregation_energy_eV": -0.28}}, {"form": "in place of Si, 1.2 Å from the plane", "such_places_per_nm2": 1.17, "r²SCAN": {"site_without_the_guest": {"neighbours": "3 Co at a mean 2.23 Å, 3 Si at a mean 2.53 Å and 1 Ta at a mean 2.42 Å", "Voronoi_volume_A3": 13.6}, "guest_to_neighbours_A": {"Co": [2.2, 2.28, 2.32], "Ta": [2.41], "Si": [2.5, 2.52, 2.73]}, "guest_Voronoi_volume_A3": 14.3, "largest_move_of_the_host_A": 0.28, "guest_Bader_charge_e": -0.56, "segregation_energy_eV": -0.21}}, {"form": "in place of Si, 2.4 Å from the plane", "such_places_per_nm2": 1.17, "r²SCAN": {"site_without_the_guest": {"neighbours": "4 Co at a mean 2.32 Å and 6 Si at a mean 2.68 Å", "Voronoi_volume_A3": 13.5}, "guest_to_neighbours_A": {"Co": [2.28, 2.33, 2.34, 2.35], "Si": [2.67, 2.7, 2.71, 2.81, 2.82, 2.83]}, "guest_Voronoi_volume_A3": 14.2, "largest_move_of_the_host_A": 0.17, "guest_Bader_charge_e": -0.22, "segregation_energy_eV": 0.07}}, {"form": "in place of Si, 1.1 Å from the plane", "such_places_per_nm2": 1.17, "r²SCAN": {"site_without_the_guest": {"neighbours": "3 Co at a mean 2.21 Å, 3 Si at a mean 2.57 Å and 3 Ta at a mean 2.73 Å", "Voronoi_volume_A3": 12.9}, "guest_to_neighbours_A": {"Co": [2.24, 2.24, 2.29], "Ta": [2.56, 2.65, 3.06], "Si": [2.61, 2.73, 2.73]}, "guest_Voronoi_volume_A3": 13.8, "largest_move_of_the_host_A": 0.17, "guest_Bader_charge_e": -0.67, "segregation_energy_eV": 0.11}}, {"form": "in place of Si, 1.1 Å from the plane (the tightest site)", "such_places_per_nm2": 1.17, "r²SCAN": {"site_without_the_guest": {"neighbours": "3 Co at a mean 2.20 Å, 3 Si at a mean 2.57 Å and 3 Ta at a mean 2.72 Å", "Voronoi_volume_A3": 12.6}, "guest_to_neighbours_A": {"Co": [2.19, 2.27, 2.28], "Ta": [2.47, 2.87, 2.89], "Si": [2.53, 2.67, 2.8]}, "guest_Voronoi_volume_A3": 13.4, "largest_move_of_the_host_A": 0.19, "guest_Bader_charge_e": -0.72, "segregation_energy_eV": 0.18}}], "lowest_form": {"segregation_energy_eV": {"r²SCAN": -0.41, "PBEsol": -0.4, "RPBE": -0.38}, "agreement": "The methods agree on the sign. In r²SCAN, PBEsol and RPBE the interface binds the guest. They span 0.03 eV, or 7% of the largest."}, "cohesion": {"method": "The cell is parted between its two materials by 13 Å of vacuum, with a dipole correction, and relaxed. The change in the work of separation is the guest's energy on the faces less that in its lowest form at the interface (Rice and Wang's measure), so a positive one strengthens it and a negative one embrittles it. This is ideal brittle parting, with no plasticity, and it matters only as far as the guest gathers there. r²SCAN relaxed 2 of the potential's forms on the faces. The two materials stay joined at the cell's second interface.", "lab_check": "This sort missed its lab check, of the sign of a guest's effect on adhesion. With the guest in the lowest form that counted on either face, r²SCAN (in some cases r²SCAN+rVV10) had the right sign in 12 of 13 cases where it lowers a measured adhesion, and in 6 of 11 where it raises one (3 of 11 before we found values on oxides' faces unsound, and stopped counting them). With the guest kept on the wire's face those were 9 of 13 and 9 of 11. Most of the measurements are loose, and a bare face can be far more reactive than a real one.", "with_the_guest_on_the_face_of_the_wire": {"form": "in place of Si, 0.2 Å beyond the outermost plane of the face of CoSi2", "r²SCAN": {"site_without_the_guest": {"neighbours": "3 Co at a mean 2.27 Å and 3 Si at a mean 2.59 Å"}, "guest_to_neighbours_A": {"Co": [2.33, 2.33, 2.33], "Si": [2.75, 2.75, 2.75]}, "largest_move_of_the_host_A": 0.04, "guest_Bader_charge_e": -0.15, "change_in_work_function_eV": -0.06, "segregation_energy_eV": -1.47}, "change_in_work_of_separation_eV_per_guest": {"r²SCAN": -1.06, "PBEsol": -0.96, "RPBE": -1.02}, "at_this_coverage": {"r²SCAN": {"J_m2": -0.2, "percent_of_the_clean_work": -5.1}}, "agreement": "The methods agree on the sign. In r²SCAN, PBEsol and RPBE it lowers the work of this parting, which isn't the easiest. They span 0.10 eV, or 9% of the largest."}, "with_the_guest_on_the_face_of_the_other_material": {"form": "2.0 Å beyond the outermost plane of the face of TaN, with one Si site left empty on the other face", "r²SCAN": {"site_without_the_guest": {"neighbours": "3 Co at a mean 2.27 Å and 3 Si at a mean 2.59 Å"}, "guest_to_neighbours_A": {"Ta": [2.6, 2.61, 2.61], "N": [3.43]}, "largest_move_of_the_host_A": 0.07, "guest_Bader_charge_e": -0.9, "change_in_work_function_eV": 0.07, "segregation_energy_eV": -1.71}, "change_in_work_of_separation_eV_per_guest": {"r²SCAN": -1.3, "PBEsol": -0.94, "RPBE": -1.48}, "at_this_coverage": {"r²SCAN": {"J_m2": -0.24, "percent_of_the_clean_work": -6.3}}, "agreement": "The methods agree on the sign. In r²SCAN, PBEsol and RPBE it lowers the work of separation of the interface. They span 0.54 eV, or 36% of the largest."}, "notes_on_the_results": {"doubts": ["The clean CoSi2 parts more easily within itself, so this isn't where the joint would break, and its own atoms may also gain by staying on the other face."]}}, "structure": {"about": "The lowest form at the interface, relaxed in r²SCAN, in Å, from the guest outwards. The interface is normal to z.", "cell": [[9.396, 3.255, 0.0], [-7.517, 6.51, 0.0], [-0.164, 0.915, 26.537]], "atoms": "As 0.00 0.00 0.00; Co 1.77 1.00 -0.98; Co -2.05 0.89 -0.57; Co 0.01 -2.18 -0.89; Ta -0.21 -1.44 2.08; Si -0.08 2.18 -1.57; Ta -1.17 1.35 2.05; Ta 1.68 0.85 1.97; Si 1.93 -1.21 -1.63; Si -2.03 -1.18 -1.56; Si 3.44 -0.11 -0.04; N 0.10 0.26 3.49; Si -1.84 3.00 -0.07; Si 1.82 3.05 -0.07; Si -1.80 -3.15 -0.23; Si 1.83 -3.22 -0.13; Si -1.95 0.99 -3.00; Ta -2.98 -0.85 2.06; Si 1.82 1.00 -3.19; Ta 2.63 -1.87 2.05; Si -0.04 -2.24 -3.13; Si -3.98 -0.08 -0.13; Ta 0.65 3.55 2.11; Co -0.10 2.11 -3.79; Co -0.07 4.36 -0.53; N -1.77 -1.90 3.57; N 1.04 -2.46 3.52; Co -1.97 -1.17 -3.79; Co 1.87 -1.19 -3.86; Si 3.67 2.08 -1.52; Co 3.81 -2.33 -0.46; N -2.73 0.82 3.48; Co -3.90 -2.31 -0.40; N 2.91 -0.25 3.52; Si -0.07 -0.09 -4.58; Si -3.84 2.08 -1.48; Ta 0.69 -4.08 2.02; Si -0.06 -4.41 -1.54; Ta -2.15 -3.55 2.14; N 1.98 2.46 3.49; N -0.87 2.98 3.55; Ta -3.96 1.92 1.84; Ta 4.53 0.31 2.16; Ta -0.21 -1.35 4.99; Si -0.06 4.29 -2.98; Ta -1.16 1.36 4.96; Ta 1.66 0.82 4.95; Si 3.73 -2.27 -2.98; Si -3.84 -2.26 -2.97; Co 3.73 2.12 -3.77; Co -3.82 2.08 -3.74; Co -0.06 -4.44 -3.79; Si 1.82 3.17 -4.57; Si 5.57 -1.15 -1.46; Ta -3.03 -0.80 4.97; Co -5.76 1.08 -0.51; N -0.85 -4.62 3.57; Si -1.97 3.19 -4.56; Ta 2.59 -1.89 4.96; Si 3.73 -0.06 -4.58; N -4.58 -1.33 3.55; Si -3.81 -0.06 -4.58; Si 1.82 -3.37 -4.58; N 3.84 -2.97 3.49; Si -1.94 -3.35 -4.56; Ta 0.72 3.52 4.98; Ta -5.84 -0.23 2.00; Ta 5.41 -2.38 2.11; N 0.09 0.27 6.43; Si -0.07 2.09 -6.10; Ta 0.72 -4.07 4.96; Ta -2.09 -3.52 5.01; Si -1.94 -1.17 -6.09; Si 1.82 -1.17 -6.14; Si -5.71 1.01 -2.97; Ta -3.98 1.91 4.92; N -5.54 1.36 3.45; Ta 4.47 0.29 5.00; Co 5.57 -1.16 -3.73; N 5.72 -0.80 3.62; Co -0.07 -0.08 -6.86; N -1.78 -1.89 6.45; N 1.03 -2.43 6.43; N -2.73 0.82 6.41; N 2.90 -0.26 6.42; N -0.85 2.98 6.42; N 1.98 2.44 6.41; Si 3.70 2.09 -6.09; Si -3.82 2.09 -6.08; Si -0.06 -4.43 -6.10; Ta -5.85 -0.26 4.95; Ta 5.41 -2.44 4.98; Co 1.82 3.17 -6.86; Co -1.94 3.18 -6.85; Co 3.71 -0.08 -6.87; Co 1.82 -3.34 -6.87; Co -3.81 -0.07 -6.86; Co -1.94 -3.35 -6.85; Si 1.81 1.00 -7.62; Si -1.94 1.01 -7.64; N -0.84 -4.61 6.43; Si -0.06 -2.26 -7.63; N -4.60 -1.34 6.43; N 3.84 -2.98 6.40; Ta -0.22 -1.35 7.93; Ta -1.16 1.35 7.87; Ta 1.66 0.82 7.88; Si 5.58 -1.17 -6.07; Ta -3.04 -0.81 7.89; Ta 2.59 -1.89 7.87; N -5.54 1.36 6.40; Ta 0.72 3.53 7.86; N 5.73 -0.81 6.43; Si -0.06 4.25 -7.64; Si 3.70 -2.25 -7.64; Si -3.81 -2.25 -7.61; Ta -2.09 -3.52 7.89; Ta -3.98 1.90 7.85; Ta 4.48 0.28 7.87; Ta -2.10 4.07 7.86; Si -0.09 -0.09 -9.15; N 0.09 0.28 9.37; Si -5.70 1.00 -7.62; N -1.78 -1.90 9.38; N -2.75 0.82 9.30; N 1.04 -2.43 9.37; N 2.92 -0.24 9.30; N -0.86 2.97 9.27; Ta -5.86 -0.26 7.88; N 1.98 2.43 9.32; Si 1.81 3.17 -9.15; Si 3.70 -0.09 -9.15; Si -1.94 3.17 -9.15; Si 1.83 -3.31 -9.15; Si -3.81 -0.07 -9.15; Si -1.91 -3.36 -9.15; Co 1.79 0.98 -9.93; Co -1.94 1.01 -9.96; Co -0.06 -2.26 -9.95; N -4.60 -1.34 9.32; N -3.67 3.55 9.27; Ta -6.79 2.45 7.88; Co -3.78 -2.27 -9.92; Co 3.71 -2.25 -9.96; Ta -1.20 1.38 10.77; Si -0.06 2.08 -10.73; N -5.56 1.36 9.32; Si 1.82 -1.18 -10.72; N 5.75 -0.81 9.28; Si -1.93 -1.16 -10.72; Ta 1.69 0.78 10.81; Ta -0.22 -1.35 11.03; Ta 2.63 -1.87 10.77; Ta -3.02 -0.76 10.81; Ta 0.69 3.46 10.72; Si 3.70 2.09 -10.51; Co -5.70 1.04 -9.92; Ta -2.09 -3.56 10.78; Si -3.82 2.10 -10.73; Si -0.07 -4.42 -10.72; Ta -4.02 1.97 10.72; Ta 4.56 0.29 10.73; Ta -2.10 4.07 10.78; Si 5.59 -1.17 -10.72; Si 1.80 0.98 -12.17; Ta -5.86 -0.26 10.87; Si -1.97 0.97 -12.20; Si -0.06 -2.26 -12.21; N -8.34 1.88 9.31; Co 7.46 -2.26 -9.96; Si 3.68 -2.22 -12.20; Si -3.79 -2.26 -12.17; Si -0.09 0.79 12.93; Ta -6.85 2.44 10.81; Si 1.56 -2.52 12.93; Si -2.14 -2.30 12.94; Co -1.89 -1.10 -13.14; Co 1.86 -1.25 -13.14; Co -0.07 2.08 -13.21; Co 3.70 2.08 -12.70; Si 3.49 0.99 12.91; Si -5.71 1.03 -12.17; Si -4.10 0.71 12.90; Si 1.81 4.04 12.91; Co -0.15 -4.42 -13.14; Co -3.82 2.09 -13.21; Si -2.11 4.09 13.24; Co 5.59 -1.17 -13.19; Si 7.50 -2.26 -12.20"}, "run_times": ["relaxations with the learned potential PET-MAD, which propose the guest's sites, 3 runs (96 to 189 atoms): 84 to 634 s each on 16 vCPUs (AMD EPYC).", "r²SCAN relaxation, 11 runs (96 to 189 atoms): 70 to 3,620 s each on 8 vCPUs (AMD EPYC, Intel Xeon).", "r²SCAN single point, with a search for lower electronic states, in the DFT code, 2 runs (96 atoms): 477 to 1,445 s each on 8 vCPUs (AMD EPYC, Intel Xeon).", "PBEsol stresses of the perfect crystal, for its lattice, in the DFT code (3 atoms): 6 s on 16 vCPUs (AMD EPYC).", "PBEsol single point, with a search for lower electronic states, in the DFT code, 2 runs (96 atoms): 275 to 364 s each on 8 vCPUs (AMD EPYC, AMD EPYC 9755).", "RPBE stresses of the perfect crystal, for its lattice, in the DFT code (3 atoms): 6 s on 16 vCPUs (AMD EPYC).", "RPBE single point, with a search for lower electronic states, in the DFT code, 2 runs (96 atoms): 225 to 245 s each on 8 vCPUs (AMD EPYC).", "r²SCAN single point, with a search for lower electronic states, in the DFT code, 2 runs (189 atoms): 69 to 684 s each on one H200.", "r²SCAN single point, with a search for lower electronic states, in the DFT code, 9 runs (189 atoms): 72 to 661 s each on one H100.", "PBEsol single point, with a search for lower electronic states, in the DFT code, 3 runs (189 atoms): 34 to 52 s each on one H100.", "PBEsol single point, with a search for lower electronic states, in the DFT code, 2 runs (189 atoms): 41 to 43 s each on one H200.", "RPBE single point, with a search for lower electronic states, in the DFT code, 3 runs (189 atoms): 41 to 48 s each on one H100.", "RPBE single point, with a search for lower electronic states, in the DFT code, 2 runs (189 atoms): 30 to 46 s each on one H200.", "r²SCAN relaxation (189 atoms): 21 s on one H200.", "r²SCAN relaxation, 3 runs (189 atoms): 17 to 21 s each on one H100."]}